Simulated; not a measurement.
{"material": "amorphous Si₀.₉Ba₀.₁O₁.₆₃N₀.₁₈ on GaN", "family": "amorphous insulators on GaN and silicon carbide", "design": {"channel": "GaN", "host": "Si", "guest": "Ba", "share": 0.1, "nitrogen": 0.1}, "what": "one cell of amorphous Si₀.₉Ba₀.₁O₁.₆₃N₀.₁₈", "formula": "Ba4N8O66Si37", "method": "Quenched from the melt with the learned potential PET-MAD, which also gave the vibrations, and relaxed with its cell in r²SCAN (our DFT code). The gap with vibrations is from one snapshot, so its difference from the gap at rest is noisy. A gap is at Γ. It passes over one filled level for every 20 anions, and up to as many empty ones that are spread over fewer than ten atoms. The optical permittivity is from r²SCAN in VASP.", "check_against_measurements": {"summary": "Barriers for holes were compared with 18 photoemission values from three groups, mostly of simple oxides on GaN. A change of insulator within one group's values was 0.63 eV off, against 1.03 eV for predicting no change, but among the metal oxides alone it was hardly better than predicting no change. Barriers for electrons failed the same check (1.6 eV off, no better than no change), and oxynitrides, the interface's own dipole and the other properties are unchecked.", "properties": {"barrier for holes": {"bar": "missed, with an error in a change of 0.63 eV, where 0.5 was allowed and predicting no change gives 1.03", "least_change_taken_as_resolved": "0.65 eV"}}, "failed": {"barrier for electrons": "an error in a change of 1.63 eV, against a bar of 0.50 and 1.60 for predicting no change"}}, "known_limit": "Against 12 measured cases on GaN and SiC, ten of this method's conduction edges were within about 0.8 eV, as often high as low. MgO's was about 3 eV too low, and that of an oxide of Al and Ti 1.5 eV too high. So a change in the barrier for electrons between insulators was no better than predicting none.", "caveats": ["By our own rule, a cell is partly crystallised if its cations' strongest Bragg peak is over half a perfect crystal's. Glassy ones have 0.15 to 0.4 of it, and some lie between.", "The hybrid's gaps of these glasses can miss those of real films by about 2 eV either way. Silica's is 9.9 eV against a measured 8.9 (Afanas'ev and Stesmans, 2000), and MgO's barriers on GaN are 2.3 eV for holes and 0.1 for electrons, against a measured 1.2 and 2.8 (Supardan and colleagues, 2019)."], "quench_ps": 13.8, "partly_crystallised": false, "density_g_cm3": 2.691, "optical_permittivity_zz": 2.443, "gap_ev": {"r2scan": 4.546, "hse06": 5.471, "dielectric_dependent_pbe0": 7.67, "dielectric_dependent_pbe0_with_vibrations": 7.26}, "cations": {"Ba": {"anions_around": 5.5, "median_bond_angstrom": 2.778}, "Si": {"anions_around": 4.054, "median_bond_angstrom": 1.633}}, "largest_force_left_ev_angstrom": 0.045, "structure_from_learned_potential": {"lattice_angstrom": [[12.033, 0.0, 0.0], [0.0, 12.033, 0.0], [0.0, 0.0, 12.033]], "sites_fractional": [["O", 0.1875, 0.0885, 0.7866], ["Ba", 0.8236, 0.2064, 0.3728], ["N", 0.9785, 0.3375, 0.086], ["O", 0.7816, 0.3234, 0.9615], ["Si", 0.8045, 0.4228, 0.8629], ["O", 0.1686, 0.8703, 0.7687], ["Si", 0.8435, 0.865, 0.0988], ["O", 0.5822, 0.2687, 0.8057], ["Si", 0.6805, 0.5706, 0.7061], ["O", 0.0942, 0.2774, 0.7126], ["O", 0.7879, 0.5311, 0.7752], ["Si", 0.1539, 0.3481, 0.3429], ["O", 0.953, 0.4135, 0.6338], ["Si", 0.6671, 0.8382, 0.2978], ["O", 0.9565, 0.9033, 0.1605], ["O", 0.7225, 0.9307, 0.3814], ["Si", 0.4344, 0.6012, 0.4592], ["Si", 0.5176, 0.3642, 0.7359], ["N", 0.7947, 0.3164, 0.763], ["Si", 0.041, 0.3998, 0.1968], ["O", 0.3092, 0.976, 0.6388], ["O", 0.4435, 0.2522, 0.4098], ["O", 0.7075, 0.8097, 0.5618], ["O", 0.9758, 0.7113, 0.6097], ["O", 0.6464, 0.6934, 0.7444], ["Si", 0.7965, 0.8823, 0.4851], ["O", 0.5235, 0.672, 0.5345], ["O", 0.1375, 0.9974, 0.2347], ["Si", 0.1177, 0.5815, 0.3172], ["O", 0.9356, 0.0606, 0.314], ["O", 0.5872, 0.4799, 0.7199], ["Si", 0.6478, 0.7063, 0.5034], ["O", 0.3143, 0.3732, 0.5394], ["O", 0.223, 0.244, 0.388], ["O", 0.5708, 0.489, 0.1913], ["O", 0.3342, 0.0692, 0.3306], ["O", 0.7212, 0.4902, 0.3566], ["Si", 0.4135, 0.8152, 0.3348], ["Si", 0.8336, 0.0818, 0.6516], ["N", 0.1815, 0.3815, 0.2059], ["O", 0.6895, 0.6843, 0.954], ["Si", 0.6429, 0.7684, 0.8582], ["Si", 0.2721, 0.3078, 0.1221], ["O", 0.153, 0.655, 0.7531], ["Ba", 0.1579, 0.7839, 0.1073], ["Si", 0.8579, 0.3178, 0.6323], ["Si", 0.4397, 0.3541, 0.4977], ["O", 0.0148, 0.5267, 0.236], ["O", 0.8886, 0.8003, 0.4335], ["O", 0.2341, 0.781, 0.5848], ["O", 0.1606, 0.4778, 0.6357], ["Si", 0.847, 0.3888, 0.0613], ["O", 0.1818, 0.2165, 0.0709], ["O", 0.7098, 0.5881, 0.5641], ["Si", 0.7801, 0.9942, 0.8764], ["Si", 0.2452, 0.9665, 0.3137], ["O", 0.7133, 0.1107, 0.8919], ["O", 0.3525, 0.7499, 0.77], ["O", 0.8706, 0.7439, 0.0411], ["O", 0.4248, 0.6753, 0.3468], ["Si", 0.6956, 0.4971, 0.2213], ["Si", 0.2298, 0.7561, 0.716], ["O", 0.9961, 0.1095, 0.1062], ["Si", 0.3874, 0.8162, 0.8856], ["Si", 0.2564, 0.9772, 0.7641], ["N", 0.8399, 0.5095, 0.9794], ["N", 0.891, 0.1911, 0.5905], ["O", 0.5232, 0.8138, 0.8873], ["O", 0.2503, 0.5122, 0.8886], ["O", 0.2021, 0.9468, 0.4431], ["O", 0.4809, 0.4737, 0.444], ["Si", 0.9614, 0.6933, 0.4813], ["O", 0.0493, 0.4728, 0.8183], ["Si", 0.7893, 0.6332, 0.0329], ["Si", 0.2881, 0.8935, 0.5316], ["N", 0.1617, 0.4737, 0.4085], ["O", 0.4118, 0.4002, 0.8056], ["O", 0.3481, 0.9468, 0.8587], ["O", 0.0763, 0.6514, 0.9501], ["O", 0.7811, 0.3825, 0.532], ["Si", 0.0679, 0.4087, 0.7005], ["O", 0.7804, 0.3932, 0.1787], ["Si", 0.7853, 0.5027, 0.4718], ["Ba", 0.9594, 0.7762, 0.7956], ["O", 0.6739, 0.7189, 0.3713], ["Si", 0.006, 0.0231, 0.2119], ["N", 0.3481, 0.3793, 0.0335], ["Si", 0.1341, 0.5733, 0.8628], ["O", 0.5071, 0.3202, 0.6091], ["O", 0.2096, 0.6273, 0.2365], ["O", 0.3185, 0.5891, 0.5258], ["O", 0.0423, 0.2007, 0.9092], ["Si", 0.3418, 0.2008, 0.3344], ["O", 0.7361, 0.8485, 0.1812], ["O", 0.3553, 0.2467, 0.2103], ["Si", 0.1432, 0.211, 0.8185], ["O", 0.826, 0.9554, 0.9981], ["O", 0.7224, 0.8762, 0.8354], ["O", 0.4027, 0.8609, 0.4655], ["N", 0.3091, 0.8577, 0.2584], ["Si", 0.6999, 0.2054, 0.7924], ["O", 0.8388, 0.9794, 0.5639], ["O", 0.0653, 0.6793, 0.3958], ["Ba", 0.3944, 0.5786, 0.1264], ["O", 0.2432, 0.2866, 0.8593], ["O", 0.8705, 0.0188, 0.7748], ["Si", 0.0506, 0.2143, 0.0432], ["O", 0.8935, 0.5751, 0.4574], ["O", 0.7533, 0.6063, 0.1598], ["O", 0.0186, 0.3249, 0.3158], ["Si", 0.236, 0.4818, 0.527], ["O", 0.5358, 0.8539, 0.2827], ["O", 0.7053, 0.1227, 0.684], ["Si", 0.3151, 0.3923, 0.902], ["O", 0.3376, 0.7614, 0.9931]]}, "structure_after_r2scan": {"lattice_angstrom": [[12.145, -0.174, 0.402], [-0.174, 11.865, 0.484], [0.402, 0.484, 11.841]], "sites_fractional": [["O", 0.1726, 0.0657, 0.8036], ["Ba", 0.8381, 0.2263, 0.3513], ["N", 0.9939, 0.3535, 0.0929], ["O", 0.8298, 0.3221, 0.9567], ["Si", 0.8484, 0.4236, 0.8476], ["O", 0.1553, 0.8511, 0.8026], ["Si", 0.8478, 0.8687, 0.0888], ["O", 0.5867, 0.2685, 0.7982], ["Si", 0.7036, 0.5733, 0.6994], ["O", 0.1041, 0.2709, 0.7346], ["O", 0.8135, 0.5329, 0.7558], ["Si", 0.1337, 0.3641, 0.3447], ["O", 0.9739, 0.4023, 0.6136], ["Si", 0.6606, 0.8542, 0.2846], ["O", 0.9495, 0.9042, 0.1638], ["O", 0.7195, 0.9469, 0.3555], ["Si", 0.4378, 0.6136, 0.4537], ["Si", 0.5263, 0.3703, 0.7308], ["N", 0.8081, 0.3157, 0.7547], ["Si", 0.0787, 0.4603, 0.1376], ["O", 0.2916, 0.9603, 0.6448], ["O", 0.4264, 0.2577, 0.4231], ["O", 0.7162, 0.8205, 0.5336], ["O", 0.9727, 0.6992, 0.587], ["O", 0.6802, 0.6988, 0.7368], ["Si", 0.8165, 0.9126, 0.4443], ["O", 0.5286, 0.673, 0.5287], ["O", 0.1169, 0.9921, 0.2614], ["Si", 0.1281, 0.5981, 0.3095], ["O", 0.9099, 0.0137, 0.3557], ["O", 0.6027, 0.4861, 0.7258], ["Si", 0.6538, 0.7163, 0.4905], ["O", 0.3072, 0.3834, 0.5509], ["O", 0.2114, 0.267, 0.3966], ["O", 0.5753, 0.4684, 0.1902], ["O", 0.3021, 0.0803, 0.3608], ["O", 0.7163, 0.4875, 0.3534], ["Si", 0.4087, 0.8317, 0.3332], ["Si", 0.8321, 0.0844, 0.6355], ["N", 0.1861, 0.4009, 0.2023], ["O", 0.6899, 0.683, 0.9532], ["Si", 0.6485, 0.7659, 0.85], ["Si", 0.2694, 0.3108, 0.1302], ["O", 0.1119, 0.6425, 0.8106], ["Ba", 0.1833, 0.8197, 0.111], ["Si", 0.8677, 0.3166, 0.6171], ["Si", 0.4311, 0.3642, 0.4999], ["O", 0.0325, 0.5475, 0.2274], ["O", 0.8931, 0.8084, 0.4093], ["O", 0.215, 0.759, 0.6204], ["O", 0.156, 0.4919, 0.6441], ["Si", 0.864, 0.3968, 0.0589], ["O", 0.1767, 0.2113, 0.1072], ["O", 0.7179, 0.5951, 0.5515], ["Si", 0.7841, 0.0017, 0.8721], ["Si", 0.2278, 0.9701, 0.3341], ["O", 0.7154, 0.1137, 0.8912], ["O", 0.3264, 0.7169, 0.8032], ["O", 0.8755, 0.7522, 0.0274], ["O", 0.4291, 0.6925, 0.3368], ["Si", 0.6964, 0.4885, 0.2173], ["Si", 0.2067, 0.7338, 0.7558], ["O", 0.9751, 0.126, 0.1612], ["Si", 0.3898, 0.7969, 0.8893], ["Si", 0.2455, 0.9599, 0.7763], ["N", 0.8533, 0.5209, 0.971], ["N", 0.8972, 0.1945, 0.5683], ["O", 0.5211, 0.7924, 0.8546], ["O", 0.2106, 0.4478, 0.8507], ["O", 0.181, 0.9202, 0.4631], ["O", 0.4724, 0.4851, 0.4297], ["Si", 0.961, 0.7002, 0.4557], ["O", 0.0053, 0.4461, 0.8217], ["Si", 0.7946, 0.6366, 0.0242], ["Si", 0.2711, 0.8722, 0.5473], ["N", 0.162, 0.4892, 0.4076], ["O", 0.4127, 0.3995, 0.7948], ["O", 0.3435, 0.9264, 0.8592], ["O", 0.1013, 0.5417, 0.0159], ["O", 0.7898, 0.3898, 0.5285], ["Si", 0.068, 0.3971, 0.6993], ["O", 0.7827, 0.389, 0.1743], ["Si", 0.7875, 0.5095, 0.4574], ["Ba", 0.9319, 0.803, 0.7391], ["O", 0.6692, 0.7276, 0.3528], ["Si", 0.987, 0.0074, 0.2419], ["N", 0.3387, 0.3813, 0.0218], ["Si", 0.1077, 0.5205, 0.884], ["O", 0.5112, 0.3387, 0.6021], ["O", 0.2264, 0.6466, 0.2238], ["O", 0.318, 0.6016, 0.5213], ["O", 0.0538, 0.1876, 0.9445], ["Si", 0.325, 0.2138, 0.3511], ["O", 0.7289, 0.8565, 0.1607], ["O", 0.3537, 0.2576, 0.2199], ["Si", 0.1487, 0.1919, 0.8397], ["O", 0.8462, 0.9668, 0.9853], ["O", 0.7193, 0.8848, 0.8419], ["O", 0.3846, 0.8509, 0.4723], ["N", 0.3061, 0.8836, 0.2638], ["Si", 0.7054, 0.2103, 0.7841], ["O", 0.8361, 0.9762, 0.5603], ["O", 0.0735, 0.7014, 0.3733], ["Ba", 0.4035, 0.5618, 0.1378], ["O", 0.2671, 0.2402, 0.8676], ["O", 0.8731, 0.0261, 0.7614], ["Si", 0.0491, 0.2203, 0.0769], ["O", 0.8959, 0.5838, 0.4248], ["O", 0.7546, 0.6058, 0.1554], ["O", 0.0087, 0.3266, 0.3483], ["Si", 0.2323, 0.4933, 0.5262], ["O", 0.5317, 0.8813, 0.2806], ["O", 0.7076, 0.127, 0.6788], ["Si", 0.313, 0.3665, 0.8909], ["O", 0.3607, 0.7519, 0.0159]]}, "run_times": ["r²SCAN and HSE06 on the channel's crystal in our DFT code (4 atoms): 11 s on 16 vCPUs (Intel Xeon).", "melt, quench and vibrations of the glass with PET-MAD, 6 runs (115 atoms): 1,349 to 2,740 s each on 4 vCPUs (AMD EPYC, Intel Xeon).", "r²SCAN relaxation of the glass in our DFT code, 6 runs (115 atoms): 161 to 673 s each on 16 vCPUs (Intel Xeon).", "levels of the glass in our DFT code, once with HSE06 and twice with dielectric-dependent PBE0, 6 runs (115 atoms): 286 to 429 s each on 16 vCPUs (Intel Xeon).", "melt and quench of the insulator on the channel with PET-MAD, 10 runs (295 atoms): 573 to 3,715 s each on 16 vCPUs (AMD EPYC, Intel Xeon).", "r²SCAN relaxation of the stack in our DFT code, 10 runs (385 atoms): 445 to 1,154 s each on 16 vCPUs (Intel Xeon)."]}